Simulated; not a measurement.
{"formula": "NdPO4", "space_group": "P2_1/c", "property": "relaxed structure and ground state", "method": {"name": "optB88-vdW", "program": "VASP 6.6.1", "in_general": "The crystal is relaxed with density functional theory in VASP, a plane-wave PAW code, using optB88-vdW, a nonlocal van der Waals functional, with spin. DFT starts from a learned potential's guess (PET-MAD or PET-OMat) where that lies near the starting structure, and from the starting structure too where the guess goes far. A few collinear magnetic orders are tried wherever a moment survives, and the relaxation keeps the starting symmetry unless such an order lowers it. All this is at 0 K, for perfectly ordered crystals, without zero-point energy, spin–orbit coupling or a Hubbard U. VASP gives the energies, forces and stresses, and our own optimiser moves the atoms and the cell, with the stress corrected for the finite cutoff.", "caveats": ["Holding 4f in the core can leave false steps in formation energy against La and Lu, which keep it in the valence. We haven't measured them in optB88-vdW. A frozen 4f shell overstates the lanthanides' contraction. In our r²SCAN tests against measured cells, insulators' volumes were typically 2% too large with Pr or Nd and 1 to 2% too small with Dy to Tm, against 0.5% too large with Y, La or Lu.", "Our PAW files hold the 4f electrons of Nd in the core, as those of a trivalent ion, so its 4f moments and levels are left out unless a method treats that shell by name."]}, "notes": ["Nd is calculated as trivalent, with its 4f electrons held in the core, so their moment and levels are left out.", "Holding 4f in the core can leave false steps in formation energy against La and Lu, which keep it in the valence. We haven't measured them in optB88-vdW. A frozen 4f shell overstates the lanthanides' contraction. In our r²SCAN tests against measured cells, insulators' volumes were typically 2% too large with Pr or Nd and 1 to 2% too small with Dy to Tm, against 0.5% too large with Y, La or Lu."], "structure": {"cell": {"a": 6.444, "b": 6.999, "c": 8.179, "beta": 126.32}, "sites": [["Nd", "4e", 0.182, 0.1572, 0.2813], ["P", "4e", 0.3106, 0.6621, 0.1973], ["O", "4e", 0.1179, 0.6665, 0.618], ["O", "4e", 0.191, 0.5047, 0.2509], ["O", "4e", 0.3368, 0.6047, 0.027], ["O", "4e", 0.4106, 0.2118, 0.1234]], "relaxed_in": "optB88-vdW", "starting_structure": "a measured one from the Crystallography Open Database", "before_relaxation": {"space_group": "P2_1/c", "cell": {"a": 6.405, "b": 6.95, "c": 8.123, "beta": 126.33}, "sites": [["Nd", "4e", 0.1823, 0.1581, 0.2818], ["P", "4e", 0.309, 0.6626, 0.1963], ["O", "4e", 0.1172, 0.6669, 0.6185], ["O", "4e", 0.1928, 0.5046, 0.2498], ["O", "4e", 0.3326, 0.604, 0.0253], ["O", "4e", 0.4122, 0.2153, 0.1249]]}}, "values": {"volume_Å3_per_atom": 12.39, "density_g_per_cm3": 5.35, "formation_energy_eV_per_atom": -3.197, "band_gap_eV": 5.76, "least_direct_gap_eV": 5.82, "magnetic_order_without_4f_moments": "none"}, "measured": ["Measured at an unlisted temperature: a = 6.405 Å, b = 6.950 Å, c = 8.123 Å and β = 126.33° (Ni et al., American Mineralogist 80, 21, 1995; COD 9001650). The relaxed volume is 2.0% larger. In the measured cell, the relaxed fractional coordinates put every atom within 0.03 Å of its measured place."], "notes_on_the_results": {"notes": ["Relaxed NdPO₄: space group P2_1/c, 24 atoms in the primitive cell, 12.39 Å³ per atom, 5.35 g/cm³", "Neighbours: Nd has 9 O at 2.44 to 2.80 Å [1 more O at 3.21 Å]. P has 4 O (1 at 1.54, 2 at 1.55 and 1 at 1.56 Å). O1 has 1 P at 1.56 Å and 3 Nd (1 at 2.54, 1 at 2.63 and 1 at 2.80 Å). O2 has 1 P at 1.55 Å and 2 Nd at 2.45 and 2.50 Å. O3 has 1 P at 1.55 Å and 2 Nd at 2.45 and 2.54 Å. O4 has 1 P at 1.54 Å and 2 Nd at 2.44 and 2.50 Å.", "Formation energy: −3.197 eV per atom, from double hcp Nd (space group P6_3/mmc), black P (space group Cmce; measured enthalpies start from red P or else from white P, which lies higher) and O₂ molecules.", "Magnetism: no moments survive from a start with parallel spins. Nd's 4f moment is left out, since its 4f electrons are held in the core.", "Band gap (optB88-vdW): 5.76 eV, indirect, from the zone-boundary point k = (0.5, 0, 0) to Γ. The least direct gap is 5.82 eV, at Γ. Here k is in the reciprocal axes of the conventional cell."]}, "run_times": {"this_calculation": ["The learned potential PET-OMat, first guess at the structure, which DFT may not use (24 atoms): 10 s on 4 vCPUs (Intel Xeon).", "VASP, optB88-vdW single point, 2 runs (24 atoms): 76 s (3×3×3 k-mesh, spin-polarised, light settings) and 1.7 min (72 k-points) on 32 vCPUs (Intel Xeon).", "The learned potential PET-OMat, finite-difference Hessian to precondition DFT's relaxation (24 atoms): 13 s on 4 vCPUs (AMD EPYC).", "VASP, optB88-vdW relaxation (24 atoms, 3×3×3 k-mesh, 3 steps): 2.0 min on 32 vCPUs (AMD EPYC).", "VASP, optB88-vdW single point with band energies (24 atoms, 36 k-points, bands at 109 k-points): 2.6 min on 32 vCPUs (AMD EPYC).", "Together these used 4.1 vCPU-hours."]}}